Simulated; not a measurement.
{"formula": "BaCoSiO4", "space_group": "P6_3", "property": "refractive index and optical absorption", "method": {"name": "r²SCAN+U by independent particles, moved to HSE06's gap, without excitons, local fields, phonons or spin–orbit coupling", "program": "dft", "known_error": "We have no test on magnets, and in our tests on 54 other crystals with direct gaps over 1.2 eV, it missed the refractive index measured below the gap by 3% on average."}, "notes": ["In a magnet one shift for all transitions is crude, and those within an ion's own shell, which colour many such crystals, are missing.", "The onsets share the error of HSE06's gap. In our tests on 44 magnetic insulators of 3d metals, HSE06 missed the measured gap, mostly an edge of absorption, by 0.7 eV on average, and was usually too wide.", "The remaining notes are on the crystal's structure and ground state.", "In our tests on oxides, the gap in r²SCAN with a U missed measured ones by 0.5 eV on average, and was about as often too wide as too narrow.", "r²SCAN+U can choose the wrong magnetic order, or give one to a crystal that really has none."], "caution": "Some of these results are doubtful; see the notes after them.", "values": {"refractive_index_at_long_wavelengths": 1.74, "electronic_permittivity": 3.02, "refractive_index_at_589_nm": 1.76, "refractive_index_at_589_nm_by_polarisation": {"across c": 1.77, "along c": 1.75}, "birefringence_at_long_wavelengths": 0.012, "birefringence_at_589_nm": 0.012, "abbe_number": 45, "onset_of_direct_absorption_at_1_per_μm_eV": 4.69, "onset_above_band_gap_eV": 0.23, "onset_of_direct_absorption_at_10_per_μm_eV": 6.21, "direct_absorption_at_589_nm_per_μm": 0, "efficiency_of_an_ideal_solar_cell_0.5_μm_thick_by_direct_absorption_percent": 0.0}, "structure": {"cell": {"a": 9.136, "c": 8.683}, "sites": [["Ba", "2a", 0, 0, 0], ["Ba", "2b", "1/3", "2/3", 0.0322], ["Ba", "2b", "1/3", "2/3", 0.538], ["Co", "6c", 0.0132, 0.3279, 0.2219], ["Si", "6c", 0.013, 0.3414, 0.8245], ["O", "6c", 0.0729, 0.3468, 1.0028], ["O", "6c", 0.0852, 0.2367, 0.7289], ["O", "6c", 0.0951, 0.5371, 0.7673], ["O", "6c", 0.1929, 0.7592, 0.3119]], "relaxed_in": "r²SCAN+U (U = 2.3 eV on Co)", "starting_structure": "a calculated one from the Materials Project"}, "ground_state": {"method": "r²SCAN+U", "program": "dft", "energy_above_hull_meV_per_atom": 17, "magnetic_order": "antiferromagnetic", "kind_of_order_is_decided_in_this_method": false}, "notes_on_the_results": {"notes": ["Every transition is moved up by 0.86 eV, which makes the least direct gap 4.46 eV, as in HSE06. That is also its band gap.", "The transition across r²SCAN+U's least direct gap, at Γ, is forbidden or nearly so: its Kane energy 2|p|²/m is under 0.01 eV. The first transition at that point whose mean Kane energy is 1 eV or more lies 2.36 eV higher.", "The polarisations' onsets lie close together: their spread, from where one reaches 1 per μm to where all do, is 0.02 eV.", "Up to 11 eV, the mean ε₂, smoothed, has peaks of 0.41 at 5.1 eV and 3.0 at 10.1 eV.", "The order of its spins splits polarisations that the given structure makes alike, so the spread of the onsets is unsure, and the birefringence may owe something to that order.", "The remaining notes are on the crystal's structure and ground state.", "The magnetic order is undecided, since the lowest states are too close to rank with confidence."]}, "run_times": {"this_property": ["HSE06 single point with band energies (42 atoms, 12 k-points, bands at 5 k-points, spin-polarised): 2.8 min on 32 vCPUs (AMD EPYC).", "r²SCAN+U single point with independent-particle optics, 2 runs (42 atoms, 80 k-points, spin-polarised): 10 min (1 k-point for the optics, 134 empty bands) and 1.7 h (191 empty bands) on 16 vCPUs (AMD EPYC).", "Together these used 32 vCPU-hours."]}}